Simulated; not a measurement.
{"material": "amorphous SiO₂/largely crystalline HfO₂ with an oxide layer of 50% Ba and 50% Li", "family": "dipole layers between amorphous silica and largely crystalline hafnia", "design": {"dopant": "Li", "codopant": "Ba", "share": 50}, "added_cations_1e14_per_cm2": {"Ba": 3.63, "Li": 3.63}, "method": "Learned potentials made this structure. NEP89 quenched the two films, and PET-MAD relaxed them, and then, with every mass set to 25 u, melted the middle of the stack at 5000 K, held it at 3200 K for 4.5 ps, cooled it to 1400 K in 9 ps and then to 100 K, and relaxed it. r²SCAN at 500 eV (PAW, Γ point, dipole correction) then relaxed it for up to 12 steps, towards 0.12 eV/Å. Atoms tagged 0 stayed where the potentials put them, and those tagged 2 moved as one body. The undoped stacks' and crystalline oxides' values were calculated beforehand in the DFT code, with the same PAW files. A threshold shift is the vacuum step of a blank, which is the same stack with a layer of HfO₂, less this stack's.", "check_against_measurements": "This method missed its check: for six elements, differences between mean shifts were 0.32 V off, where 0.25 was allowed and predicting no change gives 0.44. That supports a large change's direction, and not its size. The other quantities are unchecked. No measured shift was compared for Ba. No measured shift was compared for Li.", "limits": "There is no silicon channel, gate metal or fixed charge, and the layer was put at the interface by hand. The potentials have no explicit long-range electrostatics. PET-MAD's energies favour large dipoles more than r²SCAN's do, so it probably exaggerates differences between layers. The slab's free faces can set its gap. The melt's height is fixed by an assumed volume for each oxide, which the added thickness mostly repeats.", "note": "This is one small glass. Its step scatters from glass to glass by 0.6 to 1.2 V, depending on the layer, so only the mean of many is a prediction. A state's shares are as the DFT code divides it among the atoms, and another division would give other shares.", "zero_of_the_shifts": "The blank only adds HfO₂ to HfO₂, which should shift nothing, yet its vacuum step lies 0.26 ± 0.05 V from that of the stack with no layer, for an unknown cause. So the zero of these shifts is unsure by about that much, and those from the blank were mostly more negative than the measured ones.", "threshold_shift_of_all_cells_V": {"mean": -1.158, "standard_error": 0.077, "cells": 126, "mean_from_the_stack_with_no_layer": -0.893}, "r2SCAN": {"vacuum_step_hafnia_less_silica_eV": -0.724, "slab_gap_eV": 4.184, "highest_filled_state_shares": {"O": 0.91, "Si": 0.0, "Hf": 0.04, "Li": 0.0, "Ba": 0.04}, "lowest_empty_state_shares": {"O": 0.39, "Si": 0.0, "Hf": 0.61, "Li": 0.0, "Ba": 0.0}, "threshold_shift_V": -0.646, "largest_force_left_eV_per_angstrom": 0.113, "dopants": {"Ba": {"effective_coordination_number": 5.02, "oxygen_bond_angstrom": 2.691, "share_of_its_oxygens_on_Si": 0.59, "share_of_its_oxygens_on_Hf": 0.53}, "Li": {"effective_coordination_number": 2.89, "oxygen_bond_angstrom": 1.943, "share_of_its_oxygens_on_Si": 0.91, "share_of_its_oxygens_on_Hf": 0.27}}, "Si_O_Si_bridges": 42, "oxygens_on_one_Si": 12, "O_O_bonds": 0}, "structure_from_the_learned_potentials": {"cell_angstrom": [10.5, 10.5, 28.0], "elements": "O O Si O O O O Si Si O O Si O O O Si O O Si Si Si O O Si O O O Si O O Si Si O O O O O Si Si O O O Si Si O O Si O O Si O O O O O O O O O Si O Si Si O O O O Si Si O O Si Hf O O O Hf Hf O O O Hf O Hf O Hf Hf O O Hf Hf O O O O Hf O O O O Hf Hf O Hf Hf O O O O O O O O O Hf Hf Hf Hf O O O O O Hf O O Hf O O O O Hf O O O Hf Hf O O O Hf O O O Li O Ba O Li O Li Ba Ba O O O Li Ba", "tags": "10001011101011000110110111110011001110110101000100010101111001010000100011221212111121222222212221121212211211221112122212211111111212221122122111111111111111", "positions_angstrom": [[1.2, 1.507, 9.267], [0.514, 7.755, 7.807], [7.578, 5.099, 5.846], [5.448, 2.96, 7.2], [9.876, 4.108, 10.864], [6.96, 9.418, 5.629], [1.573, 0.08, 13.103], [8.788, 3.039, 11.452], [2.554, 0.635, 9.19], [1.35, 4.02, 5.261], [8.697, 3.07, 13.042], [0.034, 3.964, 6.246], [0.37, 10.019, 10.687], [2.254, 1.488, 15.347], [3.249, 5.728, 5.492], [6.077, 6.374, 8.1], [7.47, 6.648, 5.272], [9.772, 6.345, 9.523], [10.298, 0.85, 9.857], [3.808, 7.034, 6.256], [5.672, 3.019, 10.693], [7.298, 3.22, 10.73], [5.039, 7.69, 5.427], [6.415, 10.201, 14.328], [1.621, 9.381, 15.509], [7.563, 10.429, 10.575], [5.561, 1.487, 10.204], [6.672, 6.489, 11.251], [6.71, 7.757, 7.533], [0.316, 5.029, 7.437], [6.323, 0.265, 9.542], [1.748, 9.886, 11.648], [4.504, 6.445, 7.63], [2.979, 3.756, 7.333], [5.583, 1.013, 14.608], [2.89, 0.192, 10.723], [0.006, 6.433, 12.089], [4.164, 3.02, 8.157], [9.574, 5.698, 11.025], [8.062, 10.293, 14.305], [4.05, 3.232, 5.009], [1.859, 6.169, 9.367], [5.555, 2.891, 5.594], [8.847, 0.497, 15.539], [9.461, 0.794, 8.44], [3.743, 1.508, 8.565], [9.966, 0.881, 6.91], [9.501, 1.672, 10.942], [0.534, 10.145, 6.598], [2.902, 4.169, 5.741], [2.411, 9.718, 8.337], [6.12, 6.273, 9.706], [6.595, 4.036, 5.081], [5.437, 6.359, 12.246], [0.008, 2.388, 6.634], [6.022, 9.621, 12.824], [7.392, 7.951, 11.345], [5.478, 9.423, 10.137], [2.3, 8.391, 11.62], [0.559, 6.25, 8.448], [9.084, 4.483, 5.68], [6.639, 9.334, 11.372], [1.488, 8.949, 7.251], [4.708, 3.776, 9.502], [8.576, 0.774, 6.1], [6.12, 1.372, 5.418], [6.996, 5.216, 7.381], [7.029, 0.372, 6.354], [1.369, 0.27, 14.729], [2.605, 8.134, 6.365], [6.599, 0.377, 7.979], [6.583, 7.89, 5.908], [2.088, 2.002, 17.397], [3.012, 8.974, 19.297], [6.566, 5.525, 22.983], [1.647, 0.277, 21.177], [4.383, 3.836, 18.834], [2.758, 9.024, 21.459], [5.749, 3.678, 17.14], [9.424, 3.775, 20.979], [8.286, 5.616, 19.352], [1.71, 5.569, 17.381], [6.174, 9.054, 15.458], [9.578, 3.929, 18.901], [4.124, 2.027, 22.947], [1.764, 9.028, 17.617], [0.172, 0.273, 22.564], [4.177, 0.277, 20.983], [9.373, 2.026, 22.938], [2.761, 2.026, 21.468], [8.008, 5.524, 21.455], [9.371, 5.529, 22.934], [6.568, 9.02, 22.984], [8.154, 1.902, 15.89], [1.315, 2.025, 22.991], [5.423, 0.271, 22.568], [4.175, 3.774, 20.984], [8.234, 9.05, 19.242], [0.785, 0.431, 17.782], [6.894, 3.772, 21.176], [4.339, 7.223, 18.85], [5.422, 7.271, 22.561], [3.025, 7.224, 17.243], [5.422, 3.772, 22.569], [8.01, 2.023, 21.461], [0.513, 3.098, 17.863], [5.545, 5.495, 18.968], [1.645, 3.774, 21.178], [5.601, 2.14, 19.18], [3.409, 0.227, 17.339], [9.422, 7.273, 20.972], [6.894, 0.273, 21.174], [0.494, 7.443, 17.23], [5.547, 8.97, 19.045], [7.042, 2.25, 17.647], [0.17, 3.774, 22.567], [6.895, 8.893, 17.477], [2.758, 5.526, 21.461], [1.314, 5.527, 22.985], [9.426, 0.278, 20.976], [8.284, 3.975, 17.418], [4.172, 7.272, 20.977], [6.567, 2.021, 22.987], [4.619, 0.304, 18.917], [6.268, 0.368, 17.539], [8.531, 1.939, 19.163], [9.625, 0.049, 18.856], [3.026, 2.019, 19.268], [3.031, 5.53, 19.33], [5.667, 7.271, 17.255], [0.298, 8.949, 19.18], [0.169, 7.274, 22.559], [0.296, 5.549, 18.877], [1.641, 7.275, 21.167], [4.124, 9.022, 22.934], [8.008, 9.023, 21.453], [6.939, 5.563, 17.362], [10.32, 0.824, 14.933], [6.892, 7.274, 21.166], [1.316, 9.021, 22.984], [9.628, 7.258, 18.803], [9.374, 9.025, 22.929], [4.123, 5.527, 22.939], [3.041, 3.863, 17.278], [3.683, 8.852, 10.354], [8.004, 5.625, 11.542], [9.837, 6.785, 14.752], [8.808, 10.09, 16.909], [4.072, 0.728, 15.593], [8.261, 7.253, 17.277], [0.861, 7.51, 10.788], [6.409, 3.449, 14.113], [4.743, 7.083, 14.834], [6.801, 5.649, 15.406], [4.927, 3.434, 12.016], [0.974, 5.234, 15.656], [9.77, 2.736, 14.48], [3.179, 5.356, 11.248]]}, "structure_after_r2SCAN": {"cell_angstrom": [10.5, 10.5, 28.0], "elements": "O O Si O O O O Si Si O O Si O O O Si O O Si Si Si O O Si O O O Si O O Si Si O O O O O Si Si O O O Si Si O O Si O O Si O O O O O O O O O Si O Si Si O O O O Si Si O O Si Hf O O O Hf Hf O O O Hf O Hf O Hf Hf O O Hf Hf O O O O Hf O O O O Hf Hf O Hf Hf O O O O O O O O O Hf Hf Hf Hf O O O O O Hf O O Hf O O O O Hf O O O Hf Hf O O O Hf O O O Li O Ba O Li O Li Ba Ba O O O Li Ba", "tags": "10001011101011000110110111110011001110110101000100010101111001010000100011221212111121222222212221121212211211221112122212211111111212221122122111111111111111", "positions_angstrom": [[1.204, 1.522, 9.312], [0.514, 7.755, 7.807], [7.578, 5.099, 5.846], [5.448, 2.96, 7.2], [9.75, 4.008, 10.609], [6.96, 9.418, 5.629], [1.545, 0.208, 12.868], [8.774, 2.988, 11.441], [2.553, 0.636, 9.177], [1.35, 4.02, 5.261], [8.853, 3.2, 13.008], [0.034, 3.964, 6.246], [0.374, 9.957, 10.574], [2.25, 1.682, 15.009], [3.249, 5.728, 5.492], [6.077, 6.374, 8.1], [7.47, 6.648, 5.272], [9.731, 6.346, 9.461], [10.29, 0.831, 9.854], [3.808, 7.034, 6.256], [5.568, 2.921, 10.733], [7.188, 3.14, 10.926], [5.039, 7.69, 5.427], [6.382, 10.368, 14.092], [1.66, 9.561, 15.221], [7.535, 10.309, 10.531], [5.54, 1.403, 10.201], [6.628, 6.375, 11.245], [6.71, 7.757, 7.533], [0.316, 5.029, 7.437], [6.296, 0.196, 9.518], [1.748, 9.85, 11.534], [4.504, 6.445, 7.63], [2.979, 3.756, 7.333], [5.601, 1.204, 14.359], [2.932, 0.122, 10.66], [0.074, 6.21, 11.963], [4.164, 3.02, 8.157], [9.551, 5.593, 10.907], [8.025, 10.452, 13.954], [4.05, 3.232, 5.009], [1.833, 6.153, 9.4], [5.555, 2.891, 5.594], [8.84, 0.625, 15.191], [9.461, 0.794, 8.44], [3.743, 1.508, 8.565], [9.966, 0.881, 6.91], [9.446, 1.583, 10.964], [0.534, 10.145, 6.598], [2.902, 4.169, 5.741], [2.411, 9.718, 8.337], [6.153, 6.261, 9.686], [6.595, 4.036, 5.081], [5.38, 6.09, 12.19], [0.008, 2.388, 6.634], [5.845, 9.672, 12.687], [7.26, 7.863, 11.491], [5.447, 9.325, 10.035], [2.262, 8.348, 11.596], [0.559, 6.25, 8.448], [9.084, 4.483, 5.68], [6.556, 9.256, 11.312], [1.488, 8.949, 7.251], [4.706, 3.742, 9.514], [8.576, 0.774, 6.1], [6.12, 1.372, 5.418], [6.996, 5.216, 7.381], [7.029, 0.372, 6.354], [1.358, 0.443, 14.465], [2.605, 8.134, 6.365], [6.599, 0.377, 7.979], [6.583, 7.89, 5.908], [2.138, 2.166, 17.055], [3.064, 9.124, 18.917], [6.623, 5.672, 22.602], [1.704, 0.424, 20.796], [4.432, 4.002, 18.462], [2.815, 9.171, 21.078], [5.818, 3.873, 16.775], [9.481, 3.922, 20.598], [8.331, 5.752, 18.962], [1.748, 5.708, 16.996], [6.188, 9.234, 15.227], [9.633, 4.075, 18.519], [4.181, 2.174, 22.567], [1.803, 9.169, 17.269], [0.228, 0.421, 22.184], [4.234, 0.425, 20.602], [9.429, 2.174, 22.558], [2.818, 2.174, 21.087], [8.065, 5.671, 21.075], [9.428, 5.677, 22.554], [6.624, 9.167, 22.603], [8.17, 2.027, 15.585], [1.372, 2.172, 22.61], [5.479, 0.418, 22.187], [4.231, 3.921, 20.603], [8.293, 9.194, 18.889], [0.834, 0.609, 17.456], [6.95, 3.92, 20.796], [4.38, 7.369, 18.481], [5.478, 7.419, 22.181], [3.079, 7.368, 16.853], [5.479, 3.92, 22.188], [8.067, 2.171, 21.08], [0.561, 3.286, 17.439], [5.595, 5.645, 18.645], [1.701, 3.922, 20.797], [5.645, 2.32, 18.82], [3.477, 0.401, 16.967], [9.478, 7.421, 20.591], [6.951, 0.42, 20.793], [0.55, 7.568, 16.866], [5.585, 9.113, 18.701], [7.085, 2.416, 17.318], [0.226, 3.922, 22.186], [6.95, 9.034, 17.173], [2.815, 5.674, 21.081], [1.37, 5.674, 22.604], [9.482, 0.426, 20.596], [8.366, 4.128, 17.015], [4.229, 7.419, 20.597], [6.624, 2.168, 22.607], [4.68, 0.462, 18.547], [6.362, 0.523, 17.255], [8.593, 2.099, 18.79], [9.664, 0.201, 18.485], [3.073, 2.181, 18.902], [3.068, 5.677, 18.94], [5.728, 7.396, 16.924], [0.341, 9.101, 18.798], [0.226, 7.421, 22.178], [0.343, 5.691, 18.501], [1.698, 7.422, 20.786], [4.181, 9.17, 22.553], [8.065, 9.171, 21.073], [7.006, 5.719, 17.046], [10.318, 0.975, 14.651], [6.949, 7.421, 20.785], [1.373, 9.169, 22.603], [9.692, 7.405, 18.439], [9.43, 9.172, 22.548], [4.179, 5.674, 22.558], [3.109, 4.009, 16.887], [3.624, 8.718, 10.216], [8.014, 5.585, 11.498], [9.69, 6.82, 14.491], [8.847, 10.192, 16.54], [4.03, 0.941, 15.209], [8.324, 7.411, 16.933], [0.894, 7.405, 10.759], [6.452, 3.656, 13.89], [4.78, 7.269, 14.536], [6.977, 5.868, 15.075], [4.706, 3.253, 12.007], [1.014, 5.338, 15.273], [9.785, 3.012, 14.592], [2.89, 5.062, 11.419]]}, "run_times": ["melt and quench of 2 cells with the learned potential PET-MAD, 64 runs (158 atoms): 1,966 to 4,964 s each on 4 vCPUs (AMD EPYC, Intel Xeon).", "r²SCAN relaxation, 126 runs (158 atoms): 101 to 1,729 s each on 16 vCPUs (AMD EPYC, Intel Xeon).", "HSE06 single point, 4 runs (158 atoms): 410 to 620 s each on 16 vCPUs (AMD EPYC)."]}